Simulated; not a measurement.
{"formula": "Sr2Ni3CuGe2", "space_group": "P3m1", "property": "plasma frequency and Fermi velocity", "method": {"name": "r²SCAN", "program": "The DFT code and BoltzTraP2 26.3.1", "known_error": "In our tests on 28 metals, its plasma frequencies missed the measured ones by 13% in the median and were mostly too high, most of all in the magnets Fe and FeSn, at 1.7 and 2.6 times the measured."}, "notes": ["BoltzTraP2 interpolated the bands from 362 irreducible k-points. The sums over the Fermi surface are at 300 K, without spin–orbit coupling. The plasma frequency is Drude's, unscreened. All electrons are taken to have one mean free path λ, which isn't calculated. Correlations that make electrons heavier are left out."], "structure": {"cell": {"a": 4.122, "c": 10.508}, "sites": [["Sr", "1a", 0, 0, 0], ["Sr", "1b", "1/3", "2/3", 0.4934], ["Ni", "1a", 0, 0, 0.2771], ["Ni", "1a", 0, 0, 0.7168], ["Ni", "1b", "1/3", "2/3", 0.2113], ["Cu", "1b", "1/3", "2/3", 0.7833], ["Ge", "1c", "2/3", "1/3", 0.2447], ["Ge", "1c", "2/3", "1/3", 0.7317]], "relaxed_in": "r²SCAN", "starting_structure": "a calculated one from the Open Quantum Materials Database"}, "values": {"plasma_frequency_eV": 5.11, "rms_fermi_velocity_1e5_m_per_s": 6.5, "resistivity_times_mean_free_path_1e-16_ohm_m2": 12.9, "lowest_plasma_frequency_eV": 0.94, "highest_plasma_frequency_eV": 6.22, "resistivity_times_mean_free_path_along_best_axis_1e-16_ohm_m2": 8.77, "resistivity_times_mean_free_path_along_worst_axis_1e-16_ohm_m2": 259}, "ground_state": {"method": "r²SCAN", "program": "dft", "energy_above_hull_meV_per_atom": 32, "magnetic_order": "none"}, "notes_on_the_results": {"notes": ["The plasma frequency is 6.22 eV in the ab plane and 0.94 along c, with a root mean square of 5.11. On their own k-mesh, these sums have 0.46 states per eV and atom at the Fermi level.", "The resistivity times λ is 8.77 × 10⁻¹⁶ Ω m² in the ab plane and 259 along c, with a harmonic mean of 12.9."]}, "run_times": {"this_property": ["r²SCAN single point with band energies (8 atoms, 400 k-points, bands at 68 k-points): 26 s on 4 vCPUs (AMD EPYC).", "r²SCAN single point with band energies, 4 runs (8 atoms, 400 k-points): from 13 s (bands at 362 k-points) to 27 s (bands at 320 k-points) on 16 vCPUs (AMD EPYC), summing to 79 s.", "BoltzTraP2, band interpolation and Boltzmann transport, 3 runs (8 atoms, 5 bands): from 6 s (68 irreducible k-points) to 7 s (362 irreducible k-points) on 4 vCPUs (Intel Xeon), summing to 20 s.", "Together these used 24 vCPU-minutes."]}}